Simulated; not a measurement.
{"formula": "Ba2AgAu6Si", "space_group": "R-3m", "property": "Bader charges", "method": {"name": "r²SCAN, with Bader's analysis of the density", "program": "our DFT code", "known_error": "In our tests on over 100 crystals, our DFT code's and VASP's mean charges of an element differed by 0.01 e in the median, and by about 0.3 e at most, in perchlorates, where our DFT code's match a calculation with all the electrons."}, "notes": ["A Bader charge is not an oxidation state: in a salt it's usually smaller, and in an alloy it also counts how the atoms share the space.", "Our own script averages the atoms' charges, and gives any maximum of the density on a bond between two like atoms of a non-metal or metalloid to those atoms.", "Electrons between the atoms, as in an electride, count as an atom's unless the density has a maximum there.", "The values leave out spin–orbit coupling."], "values": {"mean_charges_e": {"Ba": 1.41, "Ag": -0.02, "Au": -0.69, "Si": 1.32}, "mean_basin_volumes_Å3": {"Ba": 28.4, "Ag": 20.4, "Au": 26.4, "Si": 10.2}}, "structure": {"cell": {"a": 6.691, "c": 19.029}, "sites": [["Ba", "6c", 0, 0, 0.2813], ["Ag", "3a", 0, 0, 0], ["Au", "18h", 0.143, 0.857, 0.113], ["Si", "3b", 0, 0, 0.5]], "relaxed_in": "r²SCAN", "starting_structure": "a calculated one from the Alexandria database"}, "ground_state": {"method": "r²SCAN", "program": "our DFT code", "energy_above_hull_meV_per_atom": 57, "magnetic_order": "none"}, "notes_on_the_results": {"notes": ["The remaining notes are on the crystal's structure and ground state.", "The crystal's relaxation began in space group C2/m with 10 atoms in the primitive cell, and ended within 0.03 Å of the higher symmetry of space group R-3m."]}, "run_times": {"this_property": ["Our DFT code, r²SCAN single point with Bader charges (10 atoms, 384 k-points): 18 s on 16 vCPUs (AMD EPYC)."]}}